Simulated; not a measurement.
{"formula": "Ni2TaAl", "space_group": "Fm-3m", "property": "thermal expansion", "method": {"name": "the quasi-harmonic approximation to first order (Grüneisen's relation), by finite displacements in r²SCAN", "program": "The DFT code for the forces and stresses, with our own scripts for the phonons and their sums", "known_error": "In our test of r²SCAN on 24 metals, mostly elements, the mean coefficient near 300 K was typically 10% from the measured one, and nine in ten were within 27%."}, "notes": ["The phonons are frozen waves at 6 special wavevectors, in supercells of up to 24 atoms, with the crystal pulled and pushed by up to 0.8%.", "The modes and the stiffness are kept as at 0 K, so above 300 K a real crystal's coefficient usually rises further than these do.", "The full quasi-harmonic approximation, which lets the crystal soften as it swells, is no surer than the first order. Here the full approximation takes each frequency as a straight line in the strain. In our test on seven cubic crystals, a fifth to a third of its rise over the first-order value came from that simplification.", "The listed modes are at the volume of 0 K, and their Grüneisen parameters are for pressure from all sides. A single mode's is less sure than a group's, above all at a low frequency.", "Left out are defects, melting and other changes of phase, and any anharmonicity beyond the modes' shift with strain.", "A mean coefficient is over the directions, and at one temperature unless a range is named. The bulk moduli are Reuss's bound. Those at 0 and 300 K are the static lattice's at those temperatures' volumes, so they have only the softening that comes from swelling. The modes are grouped by frequency, and their Grüneisen parameters are weighted by heat capacity. Those, the thermal pressures and any compliances are at the volume of 0 K with zero-point motion, and the mean coefficient is the thermal pressure over three times the modulus there.", "Wavevectors q are in the reciprocal axes of the conventional cell.", "The values leave out spin–orbit coupling.", "The remaining notes are on the crystal's structure and ground state.", "A real form can lie above another if it is made at high pressure or temperature. DFT can also misrank two forms, as r²SCAN puts rutile above anatase, and hcp Co above bcc."], "values": {"mean_linear_expansion_at_300_K_1e-6_per_K": 10.0, "mean_linear_expansion_by_temperature_1e-6_per_K": {"100 K": 6.7, "200 K": 9.2, "300 K": 10.0, "400 K": 10.3, "500 K": 10.4, "700 K": 10.6, "1000 K": 10.8, "1300 K": 10.9}, "mean_linear_expansion_from_300_to_1000_K_1e-6_per_K": 10.5, "fully_quasi_harmonic_expansion_at_300_K_1e-6_per_K": 10.6, "electrons_part_of_expansion_1e-6_per_K": 0.1, "mean_gruneisen_parameter_at_300_K": 2.07, "mean_frequency_by_third_of_the_modes_cm-1": {"lowest": 88, "middle": 153, "highest": 279}, "gruneisen_parameter_by_third_of_the_modes": {"lowest": 1.9, "middle": 2.3, "highest": 2.0}, "part_of_mean_expansion_by_third_of_the_modes_1e-6_per_K": {"lowest": 3.2, "middle": 3.8, "highest": 2.9}, "thermal_pressure_at_300_K_MPa_per_K": 6.2, "zero_point_swelling_percent_of_volume": 0.39, "volume_at_300_K_Å3_per_atom": 13.2, "density_at_300_K_g_per_cm3": 10.23, "static_bulk_modulus_GPa": 210, "bulk_modulus_at_0_K_GPa": 207, "bulk_modulus_at_300_K_GPa": 202, "heat_capacity_at_constant_pressure_at_300_K_J_per_K_mol_atoms": 24.1, "specific_heat_at_300_K_J_per_g_K": 0.296, "electrons_part_of_heat_capacity_J_per_K_mol_atoms": 0.4, "calculated_wavevectors": [{"at": "q = (1/6, 1/6, 1/6)", "percent_of_zone": 7.4, "modes_as_cm-1_and_gruneisen_parameter": [[37, 1.3], [37, 1.3], [80, 2.1], [122, 3.1], [122, 3.3], [122, 3.3], [180, 2.18], [182, 2.32], [182, 2.32], [306, 1.85], [306, 1.85], [307, 1.84]]}, {"at": "L", "percent_of_zone": 3.7, "modes_as_cm-1_and_gruneisen_parameter": [[81, 1.6], [81, 1.6], [104, 1.3], [121, 2.3], [121, 2.3], [147, 1.9], [176, 2.58], [176, 2.58], [178, 2.44], [310, 1.83], [310, 1.83], [314, 1.73]]}, {"at": "q = (1/2, 1/6, 1/6)", "percent_of_zone": 22.2, "modes_as_cm-1_and_gruneisen_parameter": [[61, 1.4], [65, 2.1], [97, 2.3], [118, 2.8], [131, 2.8], [148, 2.3], [167, 2.1], [175, 2.34], [176, 2.33], [309, 1.8], [310, 1.85], [311, 1.81]]}, {"at": "q = (1/2, 1/2, 1/6)", "percent_of_zone": 22.2, "modes_as_cm-1_and_gruneisen_parameter": [[59, 1.3], [77, 1.8], [92, 1.4], [130, 2.4], [134, 2.6], [154, 2.0], [168, 2.5], [172, 2.46], [172, 2.46], [309, 1.83], [311, 1.81], [313, 1.77]]}, {"at": "q = (5/6, 1/6, 1/6)", "percent_of_zone": 22.2, "modes_as_cm-1_and_gruneisen_parameter": [[48, 2.6], [73, 1.5], [114, 1.7], [129, 2.8], [140, 2.3], [146, 2.2], [156, 2.2], [162, 2.3], [174, 2.41], [314, 1.85], [316, 1.83], [319, 1.73]]}, {"at": "q = (5/6, 1/2, 1/6)", "percent_of_zone": 22.2, "modes_as_cm-1_and_gruneisen_parameter": [[65, 1.4], [80, 1.5], [98, 1.4], [139, 2.4], [140, 2.2], [142, 2.1], [156, 2.3], [160, 2.4], [175, 2.73], [313, 1.83], [316, 1.8], [317, 1.77]]}]}, "structure": {"cell": {"a": 5.935}, "sites": [["Ni", "8c", 0.25, 0.25, 0.25], ["Ta", "4a", 0, 0, 0], ["Al", "4b", 0.5, 0.5, 0.5]], "relaxed_in": "r²SCAN", "starting_structure": "a calculated one from the Materials Project"}, "ground_state": {"method": "r²SCAN", "program": "dft", "energy_above_hull_meV_per_atom": 13, "magnetic_order": "none"}, "notes_on_the_results": {"notes": ["As a check, a set that samples the zone more coarsely (5 special wavevectors, in supercells of up to 16 atoms) gives a mean coefficient of 10.0 × 10⁻⁶/K and a mean Grüneisen parameter of 2.08, both at 300 K. Both sets were chosen by the learned potentials PET-OMAD and PET-OMat, which give 11.7 and 11.0 × 10⁻⁶/K for the mean coefficient at 300 K, on structures that the potentials relaxed and DFT didn't.", "In the coarser set of wavevectors, the Grüneisen parameters of the groups of modes differ by up to 0.01, and their mean frequencies by up to 1%.", "No mode at these wavevectors has a negative Grüneisen parameter.", "In DFT the crystal has no imaginary mode at the wavevectors that were calculated for these numbers, near the volume that zero-point motion gives it. The electrons are smeared by 0.25 eV, which can hide an instability that comes from states near the Fermi level. The crystal is stable throughout the zone in the learned potentials PET-OMAD and PET-OMat, on structures that the potentials relaxed and DFT didn't. But in the learned potential PET-MAD, which relaxes the structure in place of DFT, the crystal has an imaginary mode of 21i cm⁻¹ at rest or under a slight strain. None of the distortions that DFT tried, which a separate search in learned potentials chose and which were frozen in with nothing relaxed, lowers its energy by as much as 0.3 meV per atom. If it has a very soft mode after all, so few wavevectors miss what that adds.", "A separate calculation of its harmonic spectrum, by frozen waves, found no imaginary mode at its own wavevectors.", "The remaining notes are on the crystal's structure and ground state.", "The crystal lies 13 meV per atom above another structure of this formula, one from Alexandria in space group P6_3/mmc."]}, "run_times": {"this_property": ["The learned potential PET-OMAD, relaxation, and quasi-harmonic phonons in supercells (4-atom unit cell): 50 s on 4 vCPUs (AMD EPYC).", "The learned potential PET-MAD, relaxation, and quasi-harmonic phonons in supercells (4-atom unit cell): 71 s on 4 vCPUs (AMD EPYC).", "The learned potential PET-OMat, relaxation, and quasi-harmonic phonons in supercells (4-atom unit cell): 45 s on 4 vCPUs (AMD EPYC).", "The learned potential PET-MAD, search for soft phonons and shears in small supercells, with nothing relaxed (4-atom unit cell, 11 irreducible q-points): 27 s on 4 vCPUs (AMD EPYC).", "The learned potential PET-OMat, search for soft phonons and shears in small supercells, with nothing relaxed (4-atom unit cell, 11 irreducible q-points): 21 s on 4 vCPUs (AMD EPYC).", "r²SCAN single point, 16 runs: from 9 s (4 atoms, 14×14×14 k-mesh) to 62 s (8 atoms, 256 k-points) on 4 vCPUs (Intel Xeon), summing to 6.9 min.", "r²SCAN single point, 58 runs: from 9 s (16 atoms, 432 k-points) to 2.1 min (24 atoms, 100 k-points) on 16 vCPUs, summing to 44 min.", "Together these used 12 vCPU-hours."]}}